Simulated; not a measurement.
{"formula": "SrPd5Bi2", "space_group": "Immm", "property": "plasma frequency and Fermi velocity", "method": {"name": "r²SCAN", "program": "The DFT code and BoltzTraP2 26.3.1", "known_error": "In our tests on 28 metals, its plasma frequencies missed the measured ones by 13% in the median and were mostly too high, most of all in the magnets Fe and FeSn, at 1.7 and 2.6 times the measured."}, "notes": ["BoltzTraP2 interpolated the bands from 1513 irreducible k-points. The sums over the Fermi surface are at 300 K, without spin–orbit coupling. The plasma frequency is Drude's, unscreened. All electrons are taken to have one mean free path λ, which isn't calculated. Correlations that make electrons heavier are left out."], "structure": {"cell": {"a": 4.23, "b": 7.084, "c": 11.426}, "sites": [["Sr", "2a", 0, 0, 0], ["Pd", "2d", 0.5, 0, 0.5], ["Pd", "8l", 0, 0.1939, 0.3778], ["Bi", "4j", 0.5, 0, 0.2623]], "relaxed_in": "r²SCAN", "starting_structure": "a calculated one from the Alexandria database"}, "values": {"plasma_frequency_eV": 3.75, "rms_fermi_velocity_1e5_m_per_s": 5.09, "resistivity_times_mean_free_path_1e-16_ohm_m2": 18.9, "lowest_plasma_frequency_eV": 3.54, "highest_plasma_frequency_eV": 3.92, "resistivity_times_mean_free_path_along_best_axis_1e-16_ohm_m2": 16.1, "resistivity_times_mean_free_path_along_worst_axis_1e-16_ohm_m2": 23.0}, "ground_state": {"method": "r²SCAN", "program": "dft", "energy_above_hull_meV_per_atom": 70, "magnetic_order": "none"}, "notes_on_the_results": {"notes": ["The plasma frequency is 3.92 eV along a, 3.77 along b and 3.54 along c, with a root mean square of 3.75. On their own k-mesh, these sums have 0.44 states per eV and atom at the Fermi level.", "The resistivity times λ is 16.1 × 10⁻¹⁶ Ω m² along a, 18.7 along b and 23.0 along c, with a harmonic mean of 18.9."]}, "run_times": {"this_property": ["r²SCAN single point with band energies (8 atoms, 288 k-points, bands at 93 k-points): 26 s on 4 vCPUs (AMD EPYC).", "r²SCAN single point with band energies, 7 runs (8 atoms, 288 k-points): from 11 s (bands at 221 k-points) to 24 s (bands at 757 k-points) on 16 vCPUs (AMD EPYC), summing to 2.0 min.", "BoltzTraP2, band interpolation and Boltzmann transport, 4 runs (8 atoms, 6 bands): from 5 s (93 irreducible k-points) to 12 s (1,513 irreducible k-points) on 4 vCPUs (Intel Xeon), summing to 28 s.", "Together these used 36 vCPU-minutes."]}}